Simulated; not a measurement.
{"formula": "MgBeSe2", "space_group": "I-42d", "property": "point defect", "of": {"defect": "Se vacancy"}, "method": {"name": "DD-RSH-CAM supercell at one k-point, with the atoms held where r²SCAN left them after a search in PBEsol, and corrected for its size", "program": "VASP 6.6.1, with our DFT code for the band gap and the permittivities, and pydefect 0.10.1 for the correction", "known_error": "Seven anion vacancies' levels were 0.2 eV from measured ones on average."}, "notes": ["Charges from +2 to −4 were calculated, in a supercell of 48 atoms whose images lie 10.4 Å apart. There, at one mean-value k-point, away from Γ, VASP relaxed 20 defect structures with PBEsol, and then, with r²SCAN, the best at each charge that the defect held. A relaxation stops, often at its first step in the second functional, once it is predicted to gain under 4 meV more in the first or 8 meV in the second, and that gain is counted. One that runs out of steps may have up to 50 meV left. The size correction (after Kumagai and Oba) uses a static permittivity of 7.5 to 7.7 by axis.", "Only the nearest neighbours are listed, so longer bonds may be left out.", "The remaining notes are on the crystal's structure and ground state.", "The gap in r²SCAN is typically 20 to 30% too narrow, by our tests."], "caution": "Some of these results are doubtful; see the notes after them.", "structure": {"cell": {"a": 5.644, "c": 10.715}, "sites": [["Mg", "4a", 0, 0, 0], ["Be", "4b", 0, 0, 0.5], ["Se", "8d", 0.2962, 0.25, 0.125]], "relaxed_in": "r²SCAN", "starting_structure": "a calculated one from the Alexandria database"}, "values": {"host_band_gap_eV": 4.28, "stable_charges": [2, 1, 0, -2], "further_charges_may_be_stable": true, "transition_levels": [{"charges": "+2/+1", "above_valence_band_eV": 2.38, "below_conduction_band_eV": 1.9}, {"charges": "+1/0", "above_valence_band_eV": 2.52, "below_conduction_band_eV": 1.76}, {"charges": "0/-2", "above_valence_band_eV": 4.12, "below_conduction_band_eV": 0.15}]}, "ground_state": {"method": "r²SCAN", "program": "our DFT code", "energy_above_hull_meV_per_atom": 44, "magnetic_order": "none"}, "notes_on_the_results": {"notes": ["VASP then ran DD-RSH-CAM on five of the defect's structures and on the perfect cell, with the atoms held. Those are the states that were stable in r²SCAN or might become so, and the hybrid hasn't tested any other charge. The valence-band top is the perfect cell's highest level, moved by r²SCAN's step from its k-point to the true top, and the gap of 4.3 eV is DD-RSH-CAM's by our DFT code. DD-RSH-CAM's share of exact exchange falls from 100% at short range to 20% at long range, which is the inverse of the crystal's electronic permittivity, and is half way between at 0.4 Å.", "As the Fermi level rises through the gap, the defect's charge goes from +2 to +1, then 0, then −2. (+2/+1) lies 2.38 eV above the valence-band top and 1.90 eV below the conduction-band bottom. (+1/0) lies 2.52 eV above the valence-band top and 1.76 eV below the conduction-band bottom. (0/−2) lies 4.12 eV above the valence-band top and 0.15 eV below the conduction-band bottom. It takes more than one electron at once, but there the charge −1 lies 0.07 eV higher, so near that a negative U isn't shown.", "Counting from the valence-band top, the study from r²SCAN's energies, in HSE06's gap of 3.6 eV, has (+2/+1) at 1.77 eV; (+1/0) at 2.05 eV; (0/−2) at 3.63 eV. That puts (+2/+1) 1.88 eV, (+1/0) 1.60 eV and (0/−2) 0.02 eV below HSE06's conduction-band bottom.", "At a charge of +2, its 2 nearest Be (at first 2.26 Å away) move about 0.6 Å outwards, and its 2 nearest Mg (at first 2.57 Å away) move about 0.55 Å outwards. At a charge of +1, with one unpaired electron and 58% of the atoms' spin on two Mg and two Se, its 2 nearest Be (at first 2.26 Å away) move about 0.5 Å outwards, and its 2 nearest Mg (at first 2.57 Å away) move about 0.15 Å inwards. At a charge of 0, its 2 nearest Be (at first 2.26 Å away) move about 0.15 Å outwards, and its 2 nearest Mg (at first 2.57 Å away) move about 0.5 Å inwards. At a charge of −2, one Be atom nearby moves 1.1 Å, and then has 1 Be at 2.11 Å, 2 Se at 2.27 Å and 2 Mg at 2.89 to 3.02 Å, while one other Be atom moves 1.1 Å.", "That near the conduction-band bottom, and at so high a charge, (0/−2) may not lie in the gap at all, given the error of the correction for the cell's size.", "The charge +1 is stable by only 0.07 eV, which is within this method's error, so it may not be stable at all."]}, "run_times": {"this_property": ["Our DFT code, r²SCAN DFPT permittivity and Born charges with their ground state (8 atoms, 75 k-points, further k-points of its own for the field's response): 27 s on 4 vCPUs (AMD EPYC).", "Our DFT code, RPA@r²SCAN dielectric matrix at one q-point with its ground state (8 atoms, 4 k-points, 712 empty bands, 150 eV screening cutoff): 30 s on 16 vCPUs (AMD EPYC).", "Our DFT code, DD-RSH-CAM single point (8 atoms, 32 k-points): 17 s on 16 vCPUs (AMD EPYC).", "Our DFT code, DD-RSH-CAM's screened stand-in single point with band energies (8 atoms, 32 k-points, bands at 1 k-point): 12 s on 16 vCPUs (Intel Xeon 6975P-C).", "Our DFT code, r²SCAN single point (8 atoms, 75 k-points): 3 s on 4 vCPUs (Intel Xeon 6975P-C).", "Our DFT code, HSE06 single point with band energies (8 atoms, 32 k-points, bands at 1 k-point): 23 s on 16 vCPUs (AMD EPYC).", "Our DFT code, r²SCAN single point with band energies (8 atoms, 5×5×5 k-mesh, bands at 4 k-points): 10 s on 4 vCPUs (AMD EPYC).", "Our DFT code, r²SCAN DFPT Γ-point phonons, permittivity and Born charges with their ground state (8 atoms, 75 k-points, further k-points of its own for the field's response): 20 s on 16 vCPUs (AMD EPYC).", "pydefect, finite-size charge corrections, 26 runs: 2 to 4 s each on 4 vCPUs (AMD EPYC), summing to 69 s.", "Its runs, timed or not, include those on the perfect crystal, and the semilocal search for the defect's structures."]}}